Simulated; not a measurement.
{"material": "amorphous Sn₅₉In₄₁ oxide", "nominal_atomic_percent": {"In": 14.67, "O": 64.22, "Sn": 21.11}, "how_its_cells_were_made": "The learned potential PET-MAD-S 1.6 cooled 6 melts of about 100 atoms (starting temperature 3300 to 3800 K) at 73 to 250 K/ps, with its pressure corrected to DFT's, to 45% of their starting temperature, and then to 300 K in a few ps. VASP, in r²SCAN+rVV10 without spin, then relaxed each glass's atoms and volume at 0 K. Springs kept the hot anions from pairing. So fast a quench leaves more disorder than a real glass has, and the composition may really crystallise or unmix.", "cell": "Number 3 of 6. One cell's values scatter about the glass's.", "atoms_in_the_cell": {"In": 16, "O": 66, "Sn": 21}, "structure": {"method": "A learned potential's quench, last relaxed in r²SCAN+rVV10 by our DFT code.", "cubic_cell_side_angstrom": 11.047, "positions_angstrom": {"In": [[6.04, 2.41, 8.67], [10.02, 2.7, 7.43], [10.79, 9.08, 10.32], [1.4, 10.65, 2.29], [10.03, 4.33, 1.99], [3.7, 0.24, 10.56], [1.7, 5.31, 4.03], [5.27, 10.63, 7.65], [2.57, 2.79, 1.78], [0.69, 5.55, 7.02], [0.05, 8.72, 5.09], [6.66, 8.22, 5.9], [8.25, 10.66, 9.38], [0.1, 1.64, 10.64], [2.56, 8.28, 8.38], [9.29, 5.84, 4.91]], "O": [[0.59, 4.14, 5.29], [8.96, 0.83, 7.75], [6.93, 1.59, 1.97], [2.0, 9.08, 6.48], [10.9, 6.84, 5.68], [5.19, 6.9, 2.49], [10.46, 10.05, 6.49], [1.42, 9.88, 4.16], [8.68, 10.6, 2.07], [7.64, 8.14, 1.2], [3.09, 4.94, 9.37], [10.91, 0.88, 3.09], [1.63, 6.05, 0.81], [10.48, 4.73, 10.98], [0.18, 1.55, 6.15], [1.3, 1.32, 8.73], [5.05, 10.27, 0.74], [5.44, 1.57, 6.77], [3.19, 3.43, 7.03], [10.66, 5.91, 3.14], [9.48, 2.47, 0.98], [7.53, 3.09, 7.28], [5.32, 1.51, 4.23], [3.35, 4.57, 2.85], [4.43, 1.9, 1.37], [9.64, 4.69, 6.86], [5.34, 6.57, 5.44], [6.36, 0.43, 9.34], [2.16, 7.15, 3.05], [6.4, 3.99, 2.96], [1.68, 3.21, 10.79], [10.26, 8.53, 3.15], [2.52, 5.97, 5.95], [1.1, 9.07, 0.98], [8.3, 9.28, 4.93], [0.76, 4.02, 8.42], [2.43, 2.1, 4.04], [6.32, 7.22, 10.35], [3.82, 9.95, 8.95], [10.22, 7.33, 0.34], [4.76, 4.85, 0.48], [2.92, 0.45, 6.29], [9.65, 2.56, 9.42], [7.2, 9.81, 7.28], [1.03, 6.8, 8.82], [6.81, 3.16, 10.48], [8.06, 1.18, 4.82], [5.69, 4.85, 8.18], [4.11, 1.98, 9.46], [7.49, 4.63, 5.19], [0.85, 3.55, 2.58], [8.33, 5.45, 9.3], [4.21, 7.0, 8.09], [4.99, 3.9, 5.35], [8.01, 6.88, 6.66], [1.06, 9.69, 8.87], [3.94, 7.47, 0.17], [6.21, 9.48, 2.92], [9.99, 10.99, 10.51], [8.81, 8.63, 9.59], [4.93, 9.46, 5.88], [7.77, 6.97, 3.8], [3.63, 10.58, 3.16], [9.45, 3.08, 3.69], [1.96, 0.82, 0.71], [8.15, 5.19, 0.94]], "Sn": [[6.73, 2.68, 5.29], [4.23, 5.35, 6.71], [0.42, 7.41, 1.93], [6.19, 5.71, 3.85], [0.4, 2.42, 4.29], [8.6, 10.8, 6.17], [5.41, 0.3, 2.55], [5.65, 8.37, 1.08], [1.07, 10.97, 7.27], [8.71, 3.85, 10.53], [5.9, 3.28, 1.21], [7.71, 5.12, 7.41], [3.78, 2.17, 5.51], [3.47, 6.17, 1.68], [3.21, 9.88, 5.01], [4.8, 6.02, 9.8], [8.25, 8.91, 2.95], [8.9, 1.38, 2.64], [2.5, 2.97, 8.85], [8.33, 6.97, 10.73], [1.12, 5.23, 10.12]]}}, "density": {"method": "The volume that VASP's r²SCAN+rVV10 gave after the learned potential's quench.", "known_error": "It was 4% from the measured density (root mean square) in 45 oxide glasses and dense films.", "g_per_cm3": 6.63}, "thermal_conductivity": {"method": "Calculated by the harmonic theory of Allen and Feldman, in r²SCAN+rVV10 without spin, by our plane-wave PAW DFT code. That relaxed the cell's atoms again at its volume, to 0.003 eV/Å, and found its force constants by perturbation theory, at 500 eV and Γ. They were interpolated to 4×4×4 wavevectors, with the long-ranged forces of the Born charges. A mode's diffusivity sums its couplings to the others by the heat flux, and we gave that sum's delta function a Gaussian's standard deviation of 1 meV, which is four spacings of the lower half of the modes. The modes have Bose–Einstein statistics, and the structure is frozen at every temperature. Anharmonicity, the long free paths of sound waves, any electrons' heat and a film's interfaces are left out.", "known_error": "It usually reads low, and it failed its check on films. For about 55 bulk oxide glasses at room temperature, it gave a median 0.8 of the measured value, and 0.65 to 1.1 for eight in ten. About a quarter of those were measured as diffusivities, which we multiplied by our own heat capacities. For 19 oxide and nitride films the median was 0.8 too, but that range was 0.5 to 1.6, and it predicted the changes between one laboratory's films no better than assuming none. In–Zn and In–Ga–Zn oxides read 0.45 to 0.75, and no oxide of Hf or Zr could be checked. Other temperatures are nearly unchecked, and the cold values can be much lower still, as Si₃N₄'s was at 100 K.", "at_300_k_w_per_m_k": 0.764, "along_x_y_and_z_at_300_k_w_per_m_k": [0.766, 0.768, 0.758], "by_temperature_w_per_m_k": {"100 K": 0.431, "150 K": 0.566, "200 K": 0.657, "250 K": 0.72, "300 K": 0.764, "400 K": 0.817, "500 K": 0.846, "600 K": 0.863}}, "dielectric_response": {"method": "Perturbation theory in r²SCAN+rVV10 by our DFT code, on a shifted 2×2×2 mesh, with the ions' part from the harmonic modes at Γ. One soft mode can dominate that part in a cell.", "known_error": "These weren't themselves checked against measurements. In 356 oxide cells both constants were a median 2% above those of a method in VASP, whose static constant erred by about 25% against measured oxides. That one was 1.6 to 1.8 times too high for five of nine films with much La or Zr, and only 0.4 to 0.6 of the four highest measured constants, those of Nb₂O₅, SrTa₂O₆, LaLuO₃ and a bismuth borate.", "electronic_dielectric_constant": 4.33, "static_dielectric_constant": 15.2, "mean_born_charges_e": {"In": 3.32, "O": -2.1, "Sn": 4.06}}, "notes_on_the_results": {"remarks": ["2 of the 6 melts showed Bragg peaks at first, and ended amorphous only when cooled again, faster."]}, "run_times": ["r²SCAN+rVV10 relaxation, perturbation theory with a field and Allen–Feldman sums in our DFT code (103 atoms): 786 s on 16 vCPUs (AMD EPYC)."]}